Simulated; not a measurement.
{"formula": "Na2MgZrS4", "space_group": "P2/m", "property": "band gap", "method": {"name": "HSE06, without phonons or spin–orbit coupling, but for the values that name the coupling", "program": "dft", "known_error": "In our tests on 150 semiconductors to which it gave 1 to 4 eV, HSE06 missed the measured gap by 0.3 eV on average, and was up to about 1 eV too narrow in ionic ones."}, "structure": {"cell": {"a": 6.511, "b": 3.772, "c": 6.908, "beta": 108.27}, "sites": [["Na", "1a", 0, 0, 0], ["Na", "1e", 0.5, 0.5, 0], ["Mg", "1f", 0, 0.5, 0.5], ["Zr", "1g", 0.5, 0, 0.5], ["S", "2m", 0.2439, 0, 0.7147], ["S", "2n", 0.2657, 0.5, 0.2794]], "relaxed_in": "r²SCAN", "starting_structure": "a calculated one from the Alexandria database"}, "values": {"band_gap_eV": 1.99, "gap_type": "direct", "valence_top_at": "Γ", "conduction_bottom_at": "Γ", "least_direct_gap_eV": 1.99, "band_gap_with_spin_orbit_eV": 1.97}, "ground_state": {"method": "r²SCAN", "program": "dft", "energy_above_hull_meV_per_atom": 11, "band_gap_eV": 1.44, "magnetic_order": "none"}, "notes_on_the_results": {"notes": ["The gap with spin–orbit coupling is HSE06's, less the 0.02 eV that the coupling takes from the gap in r²SCAN on this structure."]}, "run_times": {"this_property": ["HSE06 single point with band energies (8 atoms, 96 k-points, bands at 1 k-point): 16 s on 16 vCPUs (Intel Xeon).", "r²SCAN+SOC single point with band energies (8 atoms, 54 k-points, with a search for the band edges over many further k-points): 7 s on 16 vCPUs (Intel Xeon).", "Together these used 6.1 vCPU-minutes.", "Of these, the runs added for a study of the band edges with spin–orbit coupling (methods run: r²SCAN+SOC) used 1.9 vCPU-minutes.", "A calculation may also rest on runs that weren't added for it."]}}